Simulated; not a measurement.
{"formula": "La5ZnIn4", "space_group": "P4/mmm", "property": "Bader charges", "method": {"name": "r²SCAN, with Bader's analysis of the density", "program": "our DFT code", "known_error": "In our tests on over 100 crystals, our DFT code's and VASP's mean charges of an element differed by 0.01 e in the median, and by about 0.3 e at most, in perchlorates, where our DFT code's match a calculation with all the electrons."}, "notes": ["A Bader charge is not an oxidation state: in a salt it's usually smaller, and in an alloy it also counts how the atoms share the space.", "Our own script averages the atoms' charges, and gives any maximum of the density on a bond between two like atoms of a non-metal or metalloid to those atoms.", "Electrons between the atoms, as in an electride, count as an atom's unless the density has a maximum there."], "caution": "The crystal's structure or ground state is in some doubt; see the notes after the results.", "structure": {"cell": {"a": 3.831, "c": 20.495}, "sites": [["La", "1a", 0, 0, 0], ["La", "2g", 0, 0, 0.2069], ["La", "2g", 0, 0, 0.4129], ["Zn", "1d", 0.5, 0.5, 0.5], ["In", "2h", 0.5, 0.5, 0.1038], ["In", "2h", 0.5, 0.5, 0.3113]], "relaxed_in": "r²SCAN", "starting_structure": "a calculated one from the Alexandria database"}, "values": {"mean_charges_e": {"La": 1.18, "Zn": -1.13, "In": -1.19}, "mean_basin_volumes_Å3": {"La": 26.2, "Zn": 27.0, "In": 35.7}}, "ground_state": {"method": "r²SCAN", "program": "our DFT code", "energy_above_hull_meV_per_atom": 18, "magnetic_order": "ferrimagnetic", "kind_of_order_is_decided_in_this_method": false}, "notes_on_the_results": {"notes": ["The remaining notes are on the crystal's structure and ground state.", "The magnetic order is undecided, since the lowest states are too close to rank with confidence. DFT often gives a metal weak moments that the real one lacks, so this one's may not be real."]}, "run_times": {"this_property": ["Our DFT code, r²SCAN single point with Bader charges (10 atoms, 324 k-points, spin-polarised): 39 s on 16 vCPUs (AMD EPYC)."]}}